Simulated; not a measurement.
{"formula": "SrLa3Ti4O12", "space_group": "P1", "property": "band gap and magnetic moments under pressure", "method": {"name": "r²SCAN+U (U = 1.4 eV on Ti), from cells of slightly less and more volume with the shape and atoms relaxed, at 0 K", "program": "dft", "known_error": "In our tests of r²SCAN on nine mostly stiff crystals without moments, the gap's dE/d ln V was on average 1.0 eV from the measured one and its dE/dP 7 meV per GPa, though a soft crystal's error per GPa can be many times that, and those tests say nothing of a magnet's slopes."}, "notes": ["The remaining notes are on the crystal's structure and ground state.", "r²SCAN+U can choose the wrong magnetic order, or give one to a crystal that really has none.", "A U can give moments to a compound with one d electron that really has none, as it does the metal SrVO₃, and VO₂, whose ions really pair.", "With a U, an order of the d orbitals can distort a crystal far more than it really does."], "caution": "The crystal's structure or ground state is in some doubt; see the notes after the results.", "values": {"gap_slope_with_pressure_meV_per_GPa": -25.7, "gap_slope_with_log_volume_eV": 4.26, "least_direct_gap_slope_with_log_volume_eV": 3.44, "log_moment_slope_with_log_volume": 0.63, "hydrostatic_bulk_modulus_GPa": 166}, "structure": {"cell": {"a": 5.608, "b": 5.622, "c": 7.898, "alpha": 90.18, "beta": 90.48, "gamma": 90.02}, "sites": [["Sr", "1a", 0, 0, 0], ["La", "1a", 0.4329, 0.5018, 0.5006], ["La", "1a", 0.5039, 0.5147, 0.0009], ["La", "1a", 0.9306, 0.0129, 0.4998], ["Ti", "1a", 0.4671, 0.0056, 0.2491], ["Ti", "1a", 0.4674, 0.006, 0.7519], ["Ti", "1a", 0.9681, 0.5077, 0.2485], ["Ti", "1a", 0.9684, 0.5078, 0.7529], ["O", "1a", 0.1733, 0.2248, 0.2917], ["O", "1a", 0.1812, 0.2342, 0.704], ["O", "1a", 0.2519, 0.7126, 0.7866], ["O", "1a", 0.2677, 0.7164, 0.216], ["O", "1a", 0.4649, 0.0842, 0.9939], ["O", "1a", 0.4749, 0.9333, 0.5054], ["O", "1a", 0.674, 0.2901, 0.2894], ["O", "1a", 0.6921, 0.2926, 0.7051], ["O", "1a", 0.751, 0.7743, 0.7833], ["O", "1a", 0.7588, 0.784, 0.2187], ["O", "1a", 0.9558, 0.4417, 0.9918], ["O", "1a", 0.9833, 0.5854, 0.5059]], "relaxed_in": "r²SCAN+U (U = 1.4 eV on Ti)", "starting_structure": "a guess, made by putting other elements into another crystal's structure, and relaxing or resizing it with learned potentials"}, "ground_state": {"method": "r²SCAN+U", "program": "dft", "energy_above_hull_meV_per_atom": 0, "band_gap_eV": 0.92, "magnetic_order": "antiferromagnetic", "kind_of_order_is_decided_in_this_method": false}, "notes_on_the_results": {"notes": ["With 2% less and more volume (steps of 0.02 in ln V), and the shape and atoms relaxed, in the same magnetic order, the pressure changes by +3.47 and −3.15 GPa, which is a bulk modulus of 166 GPa. Each 1% of volume changes a by 0.45%, b by 0.21% and c by 0.34%, and the angles too.", "The r²SCAN+U gap changes by −85 meV when squeezed and by +85 meV when stretched, so dE/d ln V is 4.26 eV and dE/dP is −25.7 meV per GPa.", "The least direct gap changes by −70 meV when squeezed and by +67 meV when stretched, so its dE/d ln V is 3.44 eV and its dE/dP is −20.8 meV per GPa.", "The integral of the spin density's size, which is 0.15 μB per atom, changes by −1.28% when squeezed and by +1.25% when stretched, so d ln m/d ln V is 0.63.", "The remaining notes are on the crystal's structure and ground state.", "The crystal's relaxation began in space group P2 with 20 atoms in the primitive cell, and didn't keep that symmetry.", "Against the structure on which the magnetic orders were first compared, the lowest one's relaxation shifts atoms by up to 0.29 Å."]}, "run_times": {"this_property": ["r²SCAN+U relaxation in a fixed cell, 9 runs (40 atoms, 90 k-points, spin-polarised): from 1.7 min (2 steps) to 8.6 min (7 steps) on 16 vCPUs (AMD EPYC), summing to 49 min.", "r²SCAN+U single point with band energies, 3 runs (40 atoms, 90 k-points, bands at 55 k-points, spin-polarised): 2.1 to 2.5 min each on 16 vCPUs (AMD EPYC), summing to 7.1 min.", "Together these used 15 vCPU-hours."]}}